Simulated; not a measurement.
{"subject": "A step of wet etching: the Ge–Si bond of Ge(OH)₃–SiH₃, attacked in water by water, helped by H₃PO₄, with 3 further water molecules", "context": "The cluster is a free molecule that stands for one site of SiGe, with no lattice to hold it. The etchant is met in hot phosphoric acid. Clusters and etchants are crossed systematically, so this needn't be a workable etch, and one step's rate isn't a film's etch rate.", "cluster_smiles": "[OH][Ge:1]([OH])([OH])[SiH3:2]", "etchant_smiles": "[OH2:3].OP(O)(O)=O", "numbered_atoms": "1 is the centre, 2 leaves it, and 3 or an atom like it attacks. Protons on N, O, S and halogens are free to move, so the names are of the starting forms.", "total_charge": 0, "method": {"search": "A learned potential (OrbMol-v2), with a correction for the solvent that we fitted to DFT, searched at random for the complexes, intermediates and saddles, with protons passing directly or by way of the other molecules. It kept only paths on which the named etchant breaks the named bond, though a water may bind the centre too, and which leave the cluster's other bonds whole. So an attack by another of the molecules, on another bond or on a capping group may be faster. Most of that search ran on a quicker network that we taught to copy the potential, which then refined the lowest. All structures are closed shells, so no path by way of radicals, or of the solid's own electrons and holes, was searched.", "structures_and_vibrations": "B3LYP-D4 in PySCF, in a C-PCM continuum of water with SMD's radii (but at least 2 Å for metals), then converged the lowest candidates, followed each saddle downhill to both its ends by relaxations in short steps, and gave the vibrations, by differences of its forces. Its basis is def2-SVP on H to F, and def2-TZVP on heavier atoms without the main groups' f functions, with diffuse functions on N, chalcogens and halogens. Every structure, vibration and energy here is from DFT or beyond. ", "energies": "Final energies are single points by PySCF, in the def2-TZVPD basis with density fitting, in SMD's continuum of water at 25 °C, with SMD18's radii for Br and I and at least 2 Å for each metal. Elements past Kr have def2's scalar-relativistic core potentials, and there is no other relativity, no spin–orbit coupling and no counterpoise correction. The second continuum is C-PCM, with 1.2 times the van der Waals radii (1.32 Å for H, and at least 2.4 Å for metals) and no surface tensions. The values in a vacuum are on the same structures. There most ions with two or more negative charges don't bind their last electrons, which only the basis holds in. CCSD(T) is a composite estimate of its basis limit in a vacuum, with ωB97M-V's solvation energy added: Hartree–Fock in quadruple zeta, MP2's correlation extrapolated from triple and quadruple zeta (both by PySCF), and Psi4's DLPNO-CCSD(T) less its local MP2 in triple zeta, with its normal cut-offs, but for a tight one on pairs and looser ones on triples. The bases are jun-cc-pV(n+d)Z for H, B to F and Al to Cl, cc-pwCVnZ for the d block, and aug-cc-pwCVnZ less its highest diffuse shell for the heavier p block, with core potentials from Cu on. The d block's outer cores and the heavier p block's d shells are correlated, and other cores are frozen. On 14 small reactions of ours, the local approximation was 0.014 eV (0.6% of their mean size) from canonical CCSD(T) on average, and at most 0.04 eV (3%), and bound every complex a little too weakly.", "charges_and_bond_orders": "Charges, Wiberg's bond orders (both in intrinsic atomic orbitals) and frontier levels are ωB97M-V's in SMD. Atoms are numbered by their lines in that point's own structure, and angles are in degrees.", "free_energies": "A free energy adds to each method's energy the zero-point and thermal terms of a rigid rotor and harmonic oscillator, with Grimme's free-rotor entropy for soft modes, at 1 mol/L. Each state is the lowest arrangement that was found for it, with no symmetry number or entropy of conformers, so values are for one bond. Changes of conformer and of hydrogen bonds, the moves of protons away from an intermediate's centre or within the reactants' and products' complexes, and a metal's uptake of water are all taken to be fast.", "barriers_and_rates": "The barrier is the largest rise in free energy along the path, from the separate reactants, their complex, or any intermediate that is reached before that rise's top. B3LYP-D4, with estimated thermal terms, judges which minima off the path are so reached. But where such a minimum seemed deep enough to raise the barrier, and its way in lay within about 30 kJ/mol of that top, ωB97M-V at 25 °C settles it for all methods. Every method's barrier is along the path that is lowest by ωB97M-V, which needn't be its own lowest. Rates are Eyring's, with no tunnelling or recrossing. The continuum is that of pure water at 25 °C at every temperature, which is a rough stand-in for a hot or concentrated bath, and its own entropy is counted in the energy. Bringing molecules together costs a gas's entropy here, so a barrier from the separate reactants probably grows too fast with temperature, by roughly 15 kJ/mol in 100 K, and these rates give no reliable activation energy."}, "known_errors": "These calculations missed their check against measurements, in every method. On 31 measured rates of molecules in water, ωB97M-V's barriers are 13 kJ/mol (17%) off on average, which is over a hundredfold in rate. It orders 49 of 53 clearly different pairs of molecules' rates rightly, but its differences are about as far off as the measured ones are large. Against 19 etch rates of Si, Ge and their compounds, each taken as one site's barrier, it's 27 kJ/mol (30%) off, and orders only 16 of 21 clear pairs rightly, so it doesn't predict selectivities. Its 22 activation energies are 30 kJ/mol (51%) too low on average. No molecule tested an oxidation, fluoride's attack on Si, or any bond of Si or Ge but Si–O, and nothing tested HfO₂, ZrO₂, a low-k film or any III–V compound but AlN. For bonds of Ge, ωB97M-V rightly makes SiGe slower than Si in TMAH, but with a barrier 40 kJ/mol (46%) too high. That of Ge in H₂O₂ is 57 (83%) too high, which wrongly makes it slower than Si there, though it really etches far faster. Water's own path also runs in such a bath, so a barrier above water's doesn't mean that this etchant slows the step. In our own tests, three new searches in place of the one, with an earlier and less thorough way of following them up, moved 102 barriers by 4 kJ/mol (6%) on average, 13 of them by over 10, and by at most 26. Converging and vibrating the structures again in a triple-zeta basis on every atom moved 21 smaller cases' barriers by 1.2 kJ/mol (1.4%) on average, and by at most 4. The forces leave out the grid's response. Adding it, on a finer grid, moved 34 structures' free energies by 0.3 kJ/mol on average (0.4% of a typical barrier), and by at most 3.", "separate_reactants": {"about": "The zero of every level is the cluster alone at 1 mol/L, and the etchant together with its waters at 1 mol/L, each in the continuum.", "cluster": {"centre": "Ge2", "centre's_charge": 1.35, "centre's_neighbours": [{"atoms": "Ge2–Si5", "group": "SiH₃, which leaves", "length_ang": 2.4, "bond_order": 0.9, "charge": 0.41}, {"atoms": "Ge2–O1", "group": "OH", "length_ang": 1.802, "bond_order": 0.75, "charge": -0.89, "hydrogen_bonds_accepted": 0, "angle_from_the_leaving_atom": 115}, {"atoms": "Ge2–O3", "group": "OH", "length_ang": 1.795, "bond_order": 0.76, "charge": -0.88, "hydrogen_bonds_accepted": 0, "angle_from_the_leaving_atom": 117}, {"atoms": "Ge2–O4", "group": "OH", "length_ang": 1.808, "bond_order": 0.73, "charge": -0.89, "hydrogen_bonds_accepted": 0, "angle_from_the_leaving_atom": 114}], "highest_filled_eV": -10.209, "lowest_empty_eV": 0.716}, "etchant_with_its_waters": {"molecules": "H₃PO₄ + 4 H₂O", "highest_filled_eV": -11.133}}, "mechanism": "direct: no adduct of the new group was found to lie on the path", "lowest_path_found": [{"point": "the reactants' complex", "molecules": "GeSiH₆O₃ + H₃PO₄ + 4 H₂O", "free_energy_at_25_C_kJ_per_mol": {"ωB97M-V": 17.7, "PBE0-D3(BJ)": 9.1, "r²SCAN-D4": 10.2, "LC-ωPBE-D3(BJ)": 16.7, "ωB97M-V in C-PCM": 13.2}, "energy_without_thermal_terms_by_ωB97M-V_kJ_per_mol": -44.9, "centre": "Ge2", "centre's_charge": 1.34, "centre's_neighbours": [{"atoms": "Ge2–Si5", "group": "SiH₃, which leaves", "length_ang": 2.399, "bond_order": 0.91, "charge": 0.44}, {"atoms": "Ge2–O1", "group": "OH", "length_ang": 1.792, "bond_order": 0.75, "charge": -0.83, "hydrogen_bonds_accepted": 1, "angle_from_the_leaving_atom": 115}, {"atoms": "Ge2–O3", "group": "OH", "length_ang": 1.808, "bond_order": 0.73, "charge": -0.83, "hydrogen_bonds_accepted": 1, "angle_from_the_leaving_atom": 116}, {"atoms": "Ge2–O4", "group": "OH", "length_ang": 1.803, "bond_order": 0.74, "charge": -0.84, "hydrogen_bonds_accepted": 1, "angle_from_the_leaving_atom": 116}]}, {"point": "saddle 1", "what": "Between the two ends of its descents, Ge2–O14 forms, Ge2–Si5 breaks, H17 moves from O4 to Si5, H23 moves from O14 to O7 and H26 moves from O12 to O4.", "unstable_mode_per_cm": "97i", "that_mode_mostly_changes": ["Si5–H17", "Ge2–Si5"], "free_energy_at_25_C_kJ_per_mol": {"ωB97M-V": 182.1, "PBE0-D3(BJ)": 171.9, "r²SCAN-D4": 170.1, "LC-ωPBE-D3(BJ)": 189.8, "ωB97M-V in C-PCM": 191.5}, "energy_without_thermal_terms_by_ωB97M-V_kJ_per_mol": 130.2, "centre": "Ge2", "centre's_charge": 1.76, "centre's_neighbours": [{"atoms": "Ge2–Si5", "group": "SiH₃, which leaves", "length_ang": 3.543, "bond_order": 0.1, "charge": -0.26}, {"atoms": "Ge2–O1", "group": "OH", "length_ang": 1.773, "bond_order": 0.8, "charge": -0.84, "hydrogen_bonds_accepted": 0, "angle_from_the_leaving_atom": 76}, {"atoms": "Ge2–O3", "group": "OH", "length_ang": 1.787, "bond_order": 0.74, "charge": -0.83, "hydrogen_bonds_accepted": 1, "angle_from_the_leaving_atom": 88}, {"atoms": "Ge2–O4", "group": "OH", "length_ang": 1.796, "bond_order": 0.71, "charge": -0.8, "hydrogen_bonds_accepted": 2, "angle_from_the_leaving_atom": 66}, {"atoms": "Ge2–O14", "group": "OH", "length_ang": 1.782, "bond_order": 0.74, "charge": -0.81, "hydrogen_bonds_accepted": 1, "angle_from_the_leaving_atom": 167}], "other_changing_bonds": [{"atoms": "Si5–H17", "length_ang": 2.319, "bond_order": 0.17}]}, {"point": "the products' complex", "molecules": "GeH₄O₄ + H₃PO₄ + SiH₄ + 3 H₂O", "free_energy_at_25_C_kJ_per_mol": {"ωB97M-V": -5.2, "PBE0-D3(BJ)": 2.5, "r²SCAN-D4": -5.8, "LC-ωPBE-D3(BJ)": -4.0, "ωB97M-V in C-PCM": -4.5}, "energy_without_thermal_terms_by_ωB97M-V_kJ_per_mol": -51.8, "centre": "Ge2", "centre's_charge": 1.81, "centre's_neighbours": [{"atoms": "Ge2–Si5", "group": "SiH₄, which leaves", "length_ang": 4.806, "bond_order": 0, "charge": 0.57}, {"atoms": "Ge2–O1", "group": "OH", "length_ang": 1.787, "bond_order": 0.72, "charge": -0.82, "hydrogen_bonds_accepted": 1}, {"atoms": "Ge2–O3", "group": "OH", "length_ang": 1.755, "bond_order": 0.82, "charge": -0.88, "hydrogen_bonds_accepted": 0}, {"atoms": "Ge2–O4", "group": "OH", "length_ang": 1.769, "bond_order": 0.8, "charge": -0.86, "hydrogen_bonds_accepted": 0}, {"atoms": "Ge2–O12", "group": "OH", "length_ang": 1.783, "bond_order": 0.74, "charge": -0.84, "hydrogen_bonds_accepted": 1}]}], "barrier": {"at_25_C_kJ_per_mol": {"ωB97M-V": 182.1, "PBE0-D3(BJ)": 171.9, "r²SCAN-D4": 170.1, "LC-ωPBE-D3(BJ)": 189.8, "ωB97M-V in C-PCM": 191.5}, "range_over_the_methods_kJ_per_mol": 21.4, "that_range_as_percent_of_ωB97M-V's_barrier": 12, "by_ωB97M-V_it_runs": "from the separate reactants to saddle 1", "its_parts_by_ωB97M-V_kJ_per_mol": {"energy_in_a_vacuum": 84.0, "the_continuum": 46.2, "zero_point_energy": -1.3, "thermal_enthalpy": -1.0, "minus_T_times_entropy": 54.2}, "the_same_rise_by_the_structures'_B3LYP-D4_kJ_per_mol": 188.0}, "rates": [{"celsius": 25, "barrier_by_ωB97M-V_kJ_per_mol": 182.1, "log10_of_the_rate_per_second_with_1_mol_per_L_of_etchant": {"ωB97M-V": -19.1, "PBE0-D3(BJ)": -17.3, "r²SCAN-D4": -17.0, "LC-ωPBE-D3(BJ)": -20.5, "ωB97M-V in C-PCM": -20.8}, "log10_of_the_dilute_rate_constant_from_the_separate_reactants_by_ωB97M-V_L_per_mol_s": -19.1}, {"celsius": 80, "barrier_by_ωB97M-V_kJ_per_mol": 193.0, "log10_of_the_rate_per_second_with_1_mol_per_L_of_etchant": {"ωB97M-V": -15.7, "PBE0-D3(BJ)": -14.2, "r²SCAN-D4": -13.9, "LC-ωPBE-D3(BJ)": -16.8, "ωB97M-V in C-PCM": -17.1}}, {"celsius": 160, "barrier_by_ωB97M-V_kJ_per_mol": 209.2, "log10_of_the_rate_per_second_with_1_mol_per_L_of_etchant": {"ωB97M-V": -12.3, "PBE0-D3(BJ)": -11.0, "r²SCAN-D4": -10.8, "LC-ωPBE-D3(BJ)": -13.2, "ωB97M-V in C-PCM": -13.4}}], "another_path": {"mechanism": "associative: the centre takes a new group, and the bond breaks afterwards", "points": ["the reactants' complex", {"point": "saddle 2", "what": "Between the two ends of its descents, Ge2–O14 forms.", "unstable_mode_per_cm": "69i", "that_mode_mostly_changes": ["Ge2–O14"], "free_energy_at_25_C_kJ_per_mol": {"ωB97M-V": 35.3, "PBE0-D3(BJ)": 40.0, "r²SCAN-D4": 38.5, "LC-ωPBE-D3(BJ)": 37.9, "ωB97M-V in C-PCM": 30.6}, "energy_without_thermal_terms_by_ωB97M-V_kJ_per_mol": -16.4, "centre": "Ge2", "centre's_charge": 1.32, "centre's_neighbours": [{"atoms": "Ge2–Si5", "group": "SiH₃, which leaves", "length_ang": 2.386, "bond_order": 0.91, "charge": 0.44}, {"atoms": "Ge2–O1", "group": "OH", "length_ang": 1.852, "bond_order": 0.66, "charge": -0.83, "hydrogen_bonds_accepted": 1, "angle_from_the_leaving_atom": 104}, {"atoms": "Ge2–O3", "group": "OH", "length_ang": 1.818, "bond_order": 0.7, "charge": -0.82, "hydrogen_bonds_accepted": 1, "angle_from_the_leaving_atom": 121}, {"atoms": "Ge2–O4", "group": "OH", "length_ang": 1.798, "bond_order": 0.76, "charge": -0.87, "hydrogen_bonds_accepted": 0, "angle_from_the_leaving_atom": 123}, {"atoms": "Ge2–O14", "group": "OH₂", "length_ang": 2.611, "bond_order": 0.12, "charge": -0.8, "hydrogen_bonds_accepted": 0, "angle_from_the_leaving_atom": 78}], "other_imaginary_modes_counted_as_real_per_cm": ["4i"]}, {"point": "intermediate 1", "what": "an adduct", "molecules": "GeSiH₈O₄ + H₃PO₄ + 3 H₂O", "free_energy_at_25_C_kJ_per_mol": {"ωB97M-V": 28.6, "PBE0-D3(BJ)": 32.5, "r²SCAN-D4": 29.8, "LC-ωPBE-D3(BJ)": 30.1, "ωB97M-V in C-PCM": 24.6}, "energy_without_thermal_terms_by_ωB97M-V_kJ_per_mol": -23.7, "centre": "Ge2", "centre's_charge": 1.31, "centre's_neighbours": [{"atoms": "Ge2–Si5", "group": "SiH₃, which leaves", "length_ang": 2.387, "bond_order": 0.91, "charge": 0.43}, {"atoms": "Ge2–O1", "group": "OH", "length_ang": 1.856, "bond_order": 0.65, "charge": -0.83, "hydrogen_bonds_accepted": 1, "angle_from_the_leaving_atom": 103}, {"atoms": "Ge2–O3", "group": "OH", "length_ang": 1.829, "bond_order": 0.68, "charge": -0.82, "hydrogen_bonds_accepted": 1, "angle_from_the_leaving_atom": 120}, {"atoms": "Ge2–O4", "group": "OH", "length_ang": 1.798, "bond_order": 0.77, "charge": -0.87, "hydrogen_bonds_accepted": 0, "angle_from_the_leaving_atom": 124}, {"atoms": "Ge2–O14", "group": "OH₂", "length_ang": 2.469, "bond_order": 0.17, "charge": -0.78, "hydrogen_bonds_accepted": 0, "angle_from_the_leaving_atom": 82}]}, {"point": "saddle 3", "what": "Between the two ends of its descents, Ge2–Si5 breaks and H23 moves from O14 to O7.", "unstable_mode_per_cm": "81i", "that_mode_mostly_changes": ["Ge2–Si5"], "free_energy_at_25_C_kJ_per_mol": {"ωB97M-V": 178.3, "PBE0-D3(BJ)": 168.5, "r²SCAN-D4": 167.6, "LC-ωPBE-D3(BJ)": 186.2, "ωB97M-V in C-PCM": 184.7}, "energy_without_thermal_terms_by_ωB97M-V_kJ_per_mol": 124.2, "centre": "Ge2", "centre's_charge": 1.76, "centre's_neighbours": [{"atoms": "Ge2–Si5", "group": "SiH₃, which leaves", "length_ang": 3.533, "bond_order": 0.1, "charge": -0.27}, {"atoms": "Ge2–O1", "group": "OH", "length_ang": 1.793, "bond_order": 0.72, "charge": -0.81, "hydrogen_bonds_accepted": 1, "angle_from_the_leaving_atom": 73}, {"atoms": "Ge2–O3", "group": "OH", "length_ang": 1.773, "bond_order": 0.79, "charge": -0.85, "hydrogen_bonds_accepted": 0, "angle_from_the_leaving_atom": 87}, {"atoms": "Ge2–O4", "group": "OH", "length_ang": 1.79, "bond_order": 0.73, "charge": -0.83, "hydrogen_bonds_accepted": 1, "angle_from_the_leaving_atom": 68}, {"atoms": "Ge2–O14", "group": "OH", "length_ang": 1.778, "bond_order": 0.76, "charge": -0.82, "hydrogen_bonds_accepted": 1, "angle_from_the_leaving_atom": 167}], "other_imaginary_modes_counted_as_real_per_cm": ["43i"]}, {"point": "intermediate 2", "what": "an intermediate with the bond broken and a new group on the centre", "molecules": "GeH₄O₄ + H₃PO₄ + SiH₃⁻ + H₃O⁺ + 2 H₂O", "free_energy_at_25_C_kJ_per_mol": {"ωB97M-V": 167.3, "PBE0-D3(BJ)": 153.6, "r²SCAN-D4": 151.3, "LC-ωPBE-D3(BJ)": 170.5, "ωB97M-V in C-PCM": 176.7}, "energy_without_thermal_terms_by_ωB97M-V_kJ_per_mol": 119.6, "centre": "Ge2", "centre's_charge": 1.81, "centre's_neighbours": [{"atoms": "Ge2–Si5", "group": "SiH₃, which leaves", "length_ang": 4.127, "bond_order": 0, "charge": -0.23}, {"atoms": "Ge2–O1", "group": "OH", "length_ang": 1.789, "bond_order": 0.72, "charge": -0.82, "hydrogen_bonds_accepted": 1, "angle_from_the_leaving_atom": 84}, {"atoms": "Ge2–O3", "group": "OH", "length_ang": 1.768, "bond_order": 0.8, "charge": -0.85, "hydrogen_bonds_accepted": 0, "angle_from_the_leaving_atom": 87}, {"atoms": "Ge2–O4", "group": "OH", "length_ang": 1.764, "bond_order": 0.79, "charge": -0.83, "hydrogen_bonds_accepted": 1, "angle_from_the_leaving_atom": 48}, {"atoms": "Ge2–O14", "group": "OH", "length_ang": 1.779, "bond_order": 0.75, "charge": -0.81, "hydrogen_bonds_accepted": 1, "angle_from_the_leaving_atom": 151}], "imaginary_modes_counted_as_real_per_cm": ["66i"]}, {"point": "saddle 4", "what": "Between the two ends of its descents, H30 moves from O11 to Si5.", "unstable_mode_per_cm": "119i", "that_mode_mostly_changes": ["Si5–H30"], "free_energy_at_25_C_kJ_per_mol": {"ωB97M-V": 183.8, "PBE0-D3(BJ)": 168.9, "r²SCAN-D4": 165.2, "LC-ωPBE-D3(BJ)": 186.4, "ωB97M-V in C-PCM": 199.8}, "energy_without_thermal_terms_by_ωB97M-V_kJ_per_mol": 129.5, "centre": "Ge2", "centre's_charge": 1.8, "centre's_neighbours": [{"atoms": "Ge2–Si5", "group": "SiH₃, which leaves", "length_ang": 4.211, "bond_order": 0, "charge": -0.17}, {"atoms": "Ge2–O1", "group": "OH", "length_ang": 1.768, "bond_order": 0.8, "charge": -0.86, "hydrogen_bonds_accepted": 0, "angle_from_the_leaving_atom": 83}, {"atoms": "Ge2–O3", "group": "OH", "length_ang": 1.759, "bond_order": 0.82, "charge": -0.87, "hydrogen_bonds_accepted": 0, "angle_from_the_leaving_atom": 160}, {"atoms": "Ge2–O4", "group": "OH", "length_ang": 1.786, "bond_order": 0.73, "charge": -0.82, "hydrogen_bonds_accepted": 1, "angle_from_the_leaving_atom": 51}, {"atoms": "Ge2–O14", "group": "OH", "length_ang": 1.786, "bond_order": 0.73, "charge": -0.82, "hydrogen_bonds_accepted": 1, "angle_from_the_leaving_atom": 74}], "other_changing_bonds": [{"atoms": "Si5–H30", "length_ang": 2.092, "bond_order": 0.3}, {"atoms": "O11–H30", "length_ang": 1.081, "bond_order": 0.57}]}, "the products' complex"], "barrier_at_25_C_kJ_per_mol": {"ωB97M-V": 183.8, "PBE0-D3(BJ)": 168.9, "r²SCAN-D4": 167.6, "LC-ωPBE-D3(BJ)": 186.4, "ωB97M-V in C-PCM": 199.8}}, "net_reaction": {"about": "That bond's reaction with the neutral reagent, between separate molecules in the continuum with no explicit water, each at 1 mol/L but for water, which is pure. Against eight measured equilibria, ωB97M-V's net reactions are 28 kJ/mol (109%) too favourable for the four in which HF replaces a borate's OH, and 6 (47%) off on average for the rest.", "smiles": "O + [OH][Ge]([OH])([OH])[SiH3] >> [OH][Ge]([OH])([OH])[OH] + [SiH4]", "free_energy_at_25_C_kJ_per_mol": {"ωB97M-V": -31.9, "PBE0-D3(BJ)": -18.5, "r²SCAN-D4": -29.5, "LC-ωPBE-D3(BJ)": -26.4, "CCSD(T)": -27.9, "ωB97M-V in C-PCM": -35.8}, "energy_without_thermal_terms_by_ωB97M-V_kJ_per_mol": -16.1}, "other_saddles_or_held_points": {"about": "These are the structures' own B3LYP-D4 energies, with no thermal terms, above the reactants' complex. None is on the paths above.", "list": [{"between": ["the reactants' complex", "intermediate 2"], "is_a_saddle": true, "energy_kJ_per_mol": 201.2, "changing_bonds_ang": ["Ge–Si 3.41", "O–H 1.03", "O–H 1.53"]}]}, "starts_in_the_search": 7881, "series": ["Ge–SiH₃, with OH or SiH₃ on the centre, in which what changes is the number of SiH₃ groups on the centre", "Ge–SiH₃, with H or OH on the centre, in which what changes is the number of OH groups on the centre", "Ge–SiH₃, with OH or F on the centre, in which what changes is the number of F groups on the centre", "M(OH)₃–M′H₃, in which what changes is the elements M and M′", "Ge(OH)₃–SiH₃ with each etchant"], "structures_ang": {"the separate cluster": ["O -1.385 -1.308 1.090", "Ge -0.523 0.125 0.419", "O -1.978 1.059 -0.066", "O 0.119 1.086 1.810", "Si 1.091 -0.348 -1.293", "H -0.780 -2.038 1.298", "H -1.753 1.912 -0.469", "H 1.022 0.824 2.055", "H 0.416 -1.147 -2.342", "H 2.199 -1.111 -0.672", "H 1.572 0.945 -1.831"], "the reactants' complex": ["O 0.843 -0.811 -0.386", "Ge 1.837 0.663 -0.606", "O 2.299 1.099 1.087", "O 0.603 1.917 -0.998", "Si 3.651 0.462 -2.162", "O 0.336 1.668 2.875", "O -2.709 -1.769 1.214", "P -1.636 -1.243 2.234", "O -0.205 -1.706 1.776", "O -1.685 0.327 2.073", "O -1.925 -1.745 3.596", "O -2.068 1.568 -0.452", "O -0.432 -1.761 -2.519", "O -2.690 -0.891 -1.249", "H 0.434 -1.186 -1.218", "H 3.029 0.563 1.439", "H 0.974 2.770 -1.276", "H 4.636 -0.473 -1.573", "H 3.085 -0.070 -3.422", "H 4.230 1.810 -2.354", "H 0.636 1.391 3.754", "H 1.084 1.454 2.260", "H -2.679 -1.436 0.257", "H 0.175 -1.316 0.915", "H -0.872 0.845 2.436", "H -2.014 1.245 0.470", "H -1.129 1.740 -0.694", "H -1.326 -1.534 -2.163", "H -0.414 -2.729 -2.570", "H -3.568 -0.932 -1.660", "H -2.500 0.078 -1.083"], "saddle 1": ["O -0.478 2.907 1.076", "Ge -0.654 1.620 -0.130", "O -1.757 2.008 -1.481", "O -0.878 -0.048 0.497", "Si -3.518 1.236 1.920", "O 4.834 -1.809 2.241", "O 2.771 -0.298 -0.468", "P 2.161 -1.713 -0.154", "O 1.445 -2.325 -1.314", "O 1.245 -1.558 1.122", "O 3.356 -2.595 0.294", "O -1.026 -1.746 -1.553", "O -1.468 -0.022 -3.368", "O 0.931 1.496 -0.936", "H -1.268 2.958 1.647", "H -2.675 2.153 -1.192", "H -1.724 0.052 1.050", "H -4.844 1.426 1.207", "H -3.406 2.615 2.560", "H -4.004 0.470 3.137", "H 4.309 -1.665 3.045", "H 5.249 -0.949 2.059", "H 2.088 0.421 -0.653", "H -0.034 -2.019 -1.545", "H 1.232 2.321 -1.350", "H -1.115 -1.171 -0.736", "H -1.197 -1.102 -2.348", "H -2.278 -0.193 -3.873", "H -1.662 0.768 -2.809", "H 3.933 -2.254 1.069", "H 0.434 -0.986 0.986"], "the products' complex": ["O -1.926 -1.438 0.069", "Ge -0.909 -2.335 1.233", "O 0.361 -1.247 1.762", "O -1.808 -2.951 2.626", "Si -2.050 2.333 1.154", "O 1.287 3.747 -1.056", "O 1.132 1.581 -2.400", "P 0.728 0.301 -1.612", "O -0.837 0.415 -1.451", "O 1.414 0.118 -0.293", "O 1.043 -0.837 -2.635", "O -0.347 -3.767 0.332", "O 1.324 -3.236 -1.797", "O 1.952 2.381 1.184", "H -2.569 -1.996 -0.402", "H 0.760 -0.740 1.001", "H -2.057 -2.251 3.253", "H -3.181 1.637 0.492", "H -2.577 3.141 2.283", "H -1.085 1.341 1.674", "H 1.541 3.377 -0.169", "H 0.416 4.153 -0.924", "H 1.156 2.468 -1.872", "H -1.260 -0.294 -0.879", "H -1.385 3.235 0.185", "H 0.048 -4.448 0.903", "H 0.742 -3.444 -1.027", "H 2.229 -3.380 -1.480", "H 1.149 -1.789 -2.261", "H 2.900 2.404 1.386", "H 1.807 1.522 0.720"], "saddle 2": ["O -1.858 1.290 1.704", "Ge -1.551 0.351 0.138", "O -0.429 1.560 -0.627", "O -3.101 0.546 -0.753", "Si -0.740 -1.771 0.870", "O 1.743 -1.535 -2.286", "O 0.221 1.929 3.094", "P 1.539 1.952 2.252", "O 1.269 2.767 0.934", "O 2.436 2.908 3.137", "O 2.138 0.616 1.997", "O -2.637 -2.856 -2.614", "O 3.125 -0.014 -0.479", "O -0.879 -0.762 -2.127", "H -2.362 2.108 1.552", "H -0.092 1.232 -1.477", "H -3.852 0.204 -0.240", "H 0.655 -1.917 0.410", "H -0.815 -1.807 2.350", "H -1.617 -2.807 0.280", "H 2.239 -0.994 -1.621", "H 2.131 -1.298 -3.142", "H -0.622 1.669 2.572", "H 0.650 2.304 0.274", "H 3.390 2.862 2.950", "H -3.491 -2.532 -2.943", "H -2.839 -3.226 -1.740", "H 2.761 0.196 0.416", "H 4.012 -0.365 -0.314", "H 0.048 -1.094 -2.220", "H -1.474 -1.514 -2.347"], "intermediate 1": ["O -1.757 1.133 1.819", "Ge -1.490 0.228 0.221", "O -0.465 1.532 -0.549", "O -3.184 0.353 -0.368", "Si -0.472 -1.810 0.932", "O 1.446 -1.012 -2.619", "O 0.347 1.784 3.138", "P 1.612 1.944 2.233", "O 1.209 2.801 0.977", "O 2.493 2.914 3.118", "O 2.288 0.670 1.872", "O -2.519 -3.175 -2.259", "O 2.996 0.233 -0.744", "O -1.188 -0.780 -2.013", "H -2.312 1.923 1.718", "H -0.113 1.274 -1.416", "H -3.262 0.006 -1.270", "H 0.826 -1.948 0.240", "H -0.289 -1.760 2.401", "H -1.390 -2.912 0.561", "H 1.754 -1.930 -2.647", "H 1.983 -0.583 -1.906", "H -0.514 1.521 2.637", "H 0.583 2.322 0.332", "H 3.439 2.929 2.890", "H -3.394 -3.078 -2.667", "H -2.703 -3.501 -1.364", "H 2.714 0.384 0.190", "H 3.248 1.109 -1.071", "H -0.237 -0.926 -2.255", "H -1.649 -1.644 -2.134"], "saddle 3": ["O -0.163 1.262 1.314", "Ge -1.012 1.498 -0.247", "O -1.535 3.173 -0.501", "O -2.256 0.267 -0.625", "Si -3.499 1.293 2.255", "O 4.977 -1.092 1.777", "O 2.216 -0.458 -0.707", "P 1.769 -1.589 0.290", "O 0.738 -2.510 -0.276", "O 1.321 -0.888 1.625", "O 3.057 -2.384 0.644", "O -1.214 -1.828 -1.725", "O -0.284 -0.263 -3.616", "O 0.327 1.227 -1.385", "H -0.785 1.345 2.065", "H -2.357 3.374 -0.020", "H -2.908 0.357 0.135", "H -4.345 2.500 2.616", "H -2.382 1.510 3.280", "H -4.265 0.231 3.024", "H 4.723 -0.785 2.663", "H 5.185 -0.281 1.285", "H 1.501 0.209 -0.966", "H -1.711 -1.101 -1.217", "H 0.044 0.832 -2.246", "H -0.838 -1.344 -2.527", "H -0.410 -2.111 -1.133", "H 0.502 -0.530 -4.121", "H -0.938 0.017 -4.277", "H 3.807 -1.858 1.097", "H 0.735 -0.074 1.519"], "intermediate 2": ["O -2.348 -1.002 -0.951", "Ge -1.649 0.596 -1.347", "O -2.900 1.745 -1.839", "O -0.666 1.063 0.042", "Si -2.661 1.496 2.551", "O -0.743 -2.526 0.453", "O 2.037 -0.201 -2.155", "P 2.196 -0.931 -0.768", "O 1.491 -2.247 -0.715", "O 1.736 0.069 0.354", "O 3.725 -1.118 -0.574", "O -0.549 -1.190 2.613", "O 5.258 0.944 -0.644", "O -0.465 0.526 -2.674", "H -2.943 -1.368 -1.628", "H -3.609 1.830 -1.179", "H -1.210 1.098 0.915", "H -3.405 0.702 3.612", "H -3.858 1.985 1.752", "H -2.381 2.755 3.351", "H 0.168 -2.435 -0.022", "H -1.405 -2.019 -0.112", "H 1.097 0.057 -2.395", "H -1.083 -0.360 2.483", "H -0.830 0.225 -3.523", "H -0.665 -2.000 1.343", "H 0.369 -0.880 2.689", "H 5.057 1.507 -1.410", "H 5.124 1.518 0.128", "H 4.312 -0.281 -0.604", "H 0.801 0.443 0.255"], "saddle 4": ["O 2.164 3.401 0.190", "Ge 1.614 1.729 0.020", "O 2.955 0.664 -0.378", "O 0.808 1.121 1.493", "Si -1.827 3.186 1.962", "O 2.119 -1.434 -1.979", "O -1.431 -0.228 -1.079", "P -1.809 -0.829 0.326", "O -2.579 -2.084 0.146", "O -0.439 -1.137 1.085", "O -2.568 0.239 1.162", "O 0.966 -2.975 -0.238", "O -1.147 -4.016 -1.124", "O 0.313 1.746 -1.203", "H 2.906 3.501 0.810", "H 2.674 -0.100 -0.941", "H -0.010 1.654 1.705", "H -0.649 4.052 2.360", "H -2.761 3.483 3.116", "H -2.434 4.066 0.889", "H 1.482 -1.094 -2.630", "H 2.834 -1.835 -2.502", "H -0.788 0.544 -1.111", "H 0.549 -2.298 0.369", "H 0.608 1.969 -2.102", "H 0.144 -3.479 -0.653", "H 1.423 -2.436 -0.968", "H -1.332 -4.893 -0.751", "H -1.780 -3.392 -0.681", "H -2.114 1.190 1.405", "H 0.108 -0.315 1.304"]}, "run_times": ["search by a learned potential (OrbMol-v2) plus a model of solvation (31 atoms): 937 s on 32 vCPUs (AMD EPYC).", "convergence of saddles, with the descents to their ends, by B3LYP-D4 in C-PCM water, in PySCF, 8 runs (31 atoms): 590 to 3,106 s each on 16 vCPUs (AMD EPYC, Intel Xeon).", "relaxation of the lowest candidates by B3LYP-D4 in C-PCM water, in PySCF, 5 runs (31 atoms): 67 to 1,045 s each on 16 vCPUs (AMD EPYC).", "vibrations by B3LYP-D4 in C-PCM water, in PySCF, 8 runs (31 atoms): 1,040 to 2,236 s each on 32 vCPUs (AMD EPYC, Intel Xeon).", "def2-TZVPD single points in PySCF, in four functionals in SMD water, and in ωB97M-V also in C-PCM and a vacuum, 11 runs (31 atoms): 985 to 1,297 s each on 8 vCPUs (AMD EPYC).", "search by a learned potential (OrbMol-v2) plus a model of solvation, 2 runs (11 to 20 atoms): 84 to 636 s each on 16 vCPUs (AMD EPYC, Intel Xeon).", "relaxation of the lowest candidates by B3LYP-D4 in C-PCM water, in PySCF, 4 runs (3 to 11 atoms): 15 to 108 s each on 4 vCPUs (AMD EPYC, Intel Xeon).", "vibrations by B3LYP-D4 in C-PCM water, in PySCF, 4 runs (3 to 11 atoms): 7 to 236 s each on 4 vCPUs (AMD EPYC).", "relaxation of the lowest candidates by B3LYP-D4 in C-PCM water, in PySCF (20 atoms): 182 s on 8 vCPUs (AMD EPYC).", "vibrations by B3LYP-D4 in C-PCM water, in PySCF (20 atoms): 343 s on 16 vCPUs (AMD EPYC).", "search by a learned potential (OrbMol-v2) plus a model of solvation, 3 runs (3 to 9 atoms): 10 to 198 s each on 4 vCPUs (AMD EPYC, Intel Xeon).", "def2-TZVPD single points in PySCF, in four functionals in SMD water, and in ωB97M-V also in C-PCM and a vacuum, 5 runs (3 to 20 atoms): 18 to 464 s each on 4 vCPUs (AMD EPYC, Intel Xeon)."]}